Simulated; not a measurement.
{"material": "amorphous As₂₆Ge₈Se₆₆", "family": "selector and phase-change alloys", "design": {"base": "Se", "second": "As", "second_percent": 26, "third": "Ge", "third_percent": 8, "fourth": null, "fourth_percent": 0}, "nominal_atomic_percent": {"As": 26.0, "Ge": 8.0, "Se": 66.0}, "method": "One cell of this glass, which learned potentials quenched from the melt and DFT then relaxed. One cell's values scatter about the glass's. The melts were cooled under a load, which was chosen to bring six trial glasses near their measured densities. So fast a quench leaves more disorder than a real glass has, and the composition may really crystallise or unmix. VASP then calculated the cells in r²SCAN+rVV10 at one k-point, without spin. A cell counts as relaxed if no force is over 0.15 eV/Å. A learned potential proposes how the ions follow a strain or a field, and directions in which it slides are pinned. That can leave one cell's modulus a fifth too high. The moduli are Voigt's averages, an upper bound. Neighbours are counted within 0.4 Å of the sum of their covalent radii but not across four-membered rings, and their means are over the atoms. The mean bond length averages each kind of bond's median. The formation energy is from the elements' crystals and molecules, whose runs had their own cutoff and k-meshes, with no correction. The electrons' responses are plain r²SCAN's. The spectrum is of independent electrons on a finer mesh, with the empty bands raised by HSE06's shift. Tauc's line is fitted where α is 100,000 to 400,000 per cm. The index is at 1550 nm, from that spectrum alone. The index leaves out the defects' absorption, below the Tauc gap or under 0.25 eV in r²SCAN. A nearly gapless cell's index can be a fifth from the others'.", "check_against_measurements": {"summary": "Against measurements on chalcogenide films and glasses, this method's mean error, and its root-mean-square error in a change, were: density 3% low and 4% (32 cases, and 1 with no value); Young's modulus 14% low and 20% (32 cases); index 7% high and 11% (18 cases); dielectric constant κ 4% high and 24% (8 cases, and 2 with no value); Tauc gap 22% low and 29% (27 cases). Over amorphous materials of all sorts, they were 1% high and 2% for 50 bond lengths, and 1% high and 13% for 53 coordination numbers. Between like materials the Tauc gap did no better than predicting no change. There were too few cases to judge dielectric constant κ. No formation energy or thermal conductivity was compared.", "properties": {"density": {"bar": "met", "least_change_taken_as_resolved": "10%"}, "Young's modulus": {"bar": "missed, with an error in a change of 20%, against a bar of 13% and 44% for predicting no change", "least_change_taken_as_resolved": "22%"}, "refractive index": {"bar": "missed, with an error in a change of 11%, against a bar of 3.5% and 22% for predicting no change", "least_change_taken_as_resolved": "13%"}, "mean bond length": {"bar": "missed, with an error in a change of 2.7% among films, against a bar of 2% and 22% for predicting no change", "least_change_taken_as_resolved": "4%"}, "mean coordination number": {"bar": "missed, with an error in a change of 13% (15% among films), against a bar of 10% and 69% for predicting no change", "least_change_taken_as_resolved": "17%"}}, "failed": {"Tauc gap, between like materials": "an error in a change of 29%, against a bar of 9% and 24% for predicting no change"}}, "atoms_in_the_cell": {"As": 26, "Ge": 8, "Se": 66}, "density_g_per_cm3": 4.329, "youngs_modulus_gpa": 12.569, "mean_coordination": 2.42, "mean_bond_length_angstrom": 2.407, "formation_energy_ev_per_atom": -0.076, "static_dielectric_constant": 9.814, "refractive_index": 2.678, "tauc_gap_ev": 1.679, "bulk_modulus_gpa": 12.91, "shear_modulus_gpa": 4.698, "electronic_dielectric_constant": 6.981, "hse06_gap_between_levels_at_gamma_ev": 1.432, "failures": [], "structure_from_the_learned_potential": {"cubic_cell_side_angstrom": 14.418, "positions_angstrom": {"As": [[3.088, 4.252, 10.684], [13.396, 8.248, 10.494], [3.468, 2.55, 1.884], [13.832, 10.477, 2.815], [8.086, 3.646, 12.55], [4.367, 2.045, 7.991], [10.534, 12.363, 13.224], [12.824, 13.303, 13.194], [7.745, 2.233, 6.392], [10.684, 6.38, 6.425], [4.767, 8.19, 6.186], [5.316, 10.986, 10.088], [0.748, 6.373, 0.213], [3.416, 11.028, 13.691], [2.704, 9.974, 8.545], [2.718, 0.004, 13.978], [6.645, 3.832, 0.174], [7.162, 13.664, 8.361], [6.217, 10.165, 3.304], [7.859, 7.325, 4.919], [14.331, 8.321, 6.774], [2.818, 14.135, 10.46], [12.699, 4.067, 8.682], [4.806, 4.032, 5.031], [7.854, 8.811, 13.504], [11.863, 0.333, 2.946]], "Ge": [[0.782, 12.412, 8.074], [8.374, 10.629, 9.464], [5.8, 6.341, 12.028], [10.398, 1.618, 0.117], [12.632, 12.24, 5.231], [0.025, 6.885, 3.694], [8.911, 10.849, 1.732], [13.854, 4.853, 11.813]], "Se": [[2.649, 3.753, 8.371], [9.03, 0.056, 13.238], [12.319, 6.828, 2.725], [11.711, 2.968, 5.565], [5.25, 0.895, 1.778], [6.453, 3.266, 8.153], [5.278, 5.66, 3.312], [14.075, 4.295, 14.094], [10.293, 3.626, 8.661], [5.653, 8.645, 12.573], [12.999, 13.747, 10.861], [12.886, 12.213, 7.599], [12.11, 6.44, 11.478], [3.468, 9.745, 1.282], [0.136, 12.59, 3.908], [9.803, 9.029, 10.454], [12.418, 8.157, 8.228], [12.66, 1.128, 14.135], [6.721, 0.059, 6.138], [11.953, 10.135, 4.34], [4.792, 5.151, 13.807], [12.934, 2.442, 3.662], [1.101, 11.081, 10.006], [10.975, 13.935, 4.999], [9.645, 0.937, 11.073], [10.955, 11.94, 1.109], [7.305, 11.998, 11.1], [1.078, 9.039, 3.785], [1.465, 0.257, 8.521], [14.385, 9.473, 13.117], [7.527, 7.531, 1.117], [4.703, 1.265, 10.227], [6.541, 9.176, 9.01], [5.078, 12.483, 8.199], [1.39, 5.485, 2.35], [6.229, 10.066, 5.695], [1.498, 12.367, 14.212], [6.382, 6.488, 6.659], [6.748, 2.882, 4.275], [13.35, 7.905, 0.744], [9.278, 5.391, 4.689], [10.108, 3.871, 13.844], [1.809, 7.802, 8.164], [1.566, 1.152, 1.322], [3.004, 2.551, 4.205], [1.525, 0.99, 12.082], [14.411, 6.047, 5.895], [4.171, 11.367, 2.833], [8.14, 5.924, 11.826], [5.869, 1.61, 14.058], [1.365, 5.947, 10.97], [3.932, 7.449, 4.001], [7.318, 11.0, 0.004], [13.325, 2.859, 10.65], [13.092, 2.127, 7.311], [11.835, 9.985, 11.241], [9.469, 8.459, 6.338], [2.241, 9.15, 12.658], [4.684, 5.948, 9.987], [8.843, 12.008, 7.615], [9.45, 5.791, 8.42], [9.466, 8.506, 2.008], [2.113, 11.202, 6.538], [10.771, 13.596, 10.061], [9.666, 1.171, 2.307], [7.873, 11.951, 3.523]]}}, "structure_relaxed_by_dft": {"cubic_cell_side_angstrom": 14.373, "positions_angstrom": {"As": [[3.068, 4.29, 10.617], [13.34, 8.2, 10.471], [3.464, 2.519, 1.878], [13.892, 10.404, 2.718], [8.027, 3.602, 12.449], [4.334, 2.07, 7.956], [10.496, 12.342, 13.187], [12.836, 13.249, 13.132], [7.748, 2.24, 6.389], [10.644, 6.377, 6.339], [4.697, 8.245, 6.086], [5.282, 10.988, 10.081], [0.686, 6.388, 0.278], [3.369, 10.992, 13.619], [2.761, 9.948, 8.632], [2.664, 14.297, 13.958], [6.558, 3.79, 0.098], [7.146, 13.623, 8.36], [6.163, 10.238, 3.248], [7.794, 7.356, 4.898], [14.35, 8.285, 6.824], [2.781, 14.085, 10.444], [12.595, 4.004, 8.661], [4.823, 4.013, 5.013], [7.924, 8.727, 13.49], [11.923, 0.346, 2.911]], "Ge": [[0.743, 12.345, 8.069], [8.382, 10.621, 9.448], [5.769, 6.357, 11.94], [10.413, 1.635, 0.069], [12.617, 12.188, 5.164], [0.055, 6.777, 3.773], [8.907, 10.857, 1.739], [13.783, 4.81, 11.809]], "Se": [[2.62, 3.774, 8.293], [9.012, 0.069, 13.173], [12.279, 6.675, 2.856], [11.646, 2.944, 5.526], [5.268, 0.889, 1.753], [6.427, 3.309, 8.11], [5.331, 5.638, 3.28], [13.988, 4.291, 14.106], [10.177, 3.655, 8.703], [5.697, 8.638, 12.579], [13.034, 13.747, 10.795], [12.808, 12.125, 7.54], [12.032, 6.364, 11.413], [3.5, 9.645, 1.225], [0.192, 12.544, 3.897], [9.767, 9.018, 10.472], [12.384, 8.174, 8.211], [12.683, 1.123, 14.055], [6.69, 0.094, 6.132], [11.932, 10.117, 4.183], [4.713, 5.099, 13.651], [13.008, 2.411, 3.721], [1.09, 11.068, 10.028], [10.963, 13.882, 4.936], [9.665, 0.88, 10.929], [10.961, 11.952, 1.111], [7.292, 12.042, 11.035], [1.081, 8.947, 3.82], [1.433, 0.25, 8.503], [14.328, 9.43, 13.091], [7.535, 7.531, 1.174], [4.639, 1.303, 10.208], [6.522, 9.196, 8.979], [5.06, 12.459, 8.155], [1.394, 5.415, 2.357], [6.276, 10.062, 5.626], [1.434, 12.248, 14.236], [6.273, 6.549, 6.641], [6.738, 2.814, 4.247], [13.175, 7.837, 0.918], [9.182, 5.387, 4.676], [10.057, 3.877, 13.73], [1.834, 7.792, 8.284], [1.547, 1.109, 1.336], [3.007, 2.569, 4.205], [1.45, 0.931, 12.09], [0.122, 5.978, 5.988], [4.016, 11.261, 2.851], [8.091, 5.873, 11.704], [5.749, 1.568, 13.931], [1.321, 5.947, 10.985], [3.923, 7.399, 3.897], [7.415, 10.985, 14.31], [13.294, 2.821, 10.639], [12.865, 1.998, 7.346], [11.813, 9.912, 11.322], [9.427, 8.474, 6.308], [2.208, 9.126, 12.531], [4.624, 6.022, 9.905], [8.844, 11.997, 7.584], [9.426, 5.853, 8.38], [9.476, 8.528, 2.063], [2.13, 11.118, 6.591], [10.805, 13.486, 9.99], [9.739, 1.256, 2.292], [7.826, 12.048, 3.452]]}}, "run_times": ["melt and quench on a learned NEP in LAMMPS, and an anneal on PET-MAD-S 1.6, 6 runs (100 atoms): 990 to 1,140 s each on 4 vCPUs (AMD EPYC).", "r²SCAN+rVV10 relaxation in VASP, 6 runs (100 atoms): 394 to 1,514 s each on 16 vCPUs (AMD EPYC, Intel Xeon).", "r²SCAN response to a field in VASP, 4 runs (100 atoms): 1,797 to 3,168 s each on 16 vCPUs (AMD EPYC).", "r²SCAN+rVV10 force constants in VASP, 4 runs (100 atoms): 465 to 967 s each on 16 vCPUs (AMD EPYC, Intel Xeon).", "r²SCAN+rVV10 elastic constants in VASP, 6 runs (100 atoms): 748 to 1,531 s each on 16 vCPUs (AMD EPYC, Intel Xeon).", "HSE06 levels in VASP, 4 runs (100 atoms): 149 to 504 s each on 16 vCPUs (AMD EPYC, Intel Xeon).", "r²SCAN optical spectrum in VASP, 4 runs (100 atoms): 494 to 640 s each on 16 vCPUs (AMD EPYC)."]}